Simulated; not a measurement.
{"formula": "Co5Rh", "space_group": "Amm2", "property": "plasma frequency and Fermi velocity", "method": {"name": "r²SCAN", "program": "The DFT code and BoltzTraP2 26.3.1", "known_error": "In our tests on 28 metals, its plasma frequencies missed the measured ones by 13% in the median and were mostly too high, most of all in the magnets Fe and FeSn, at 1.7 and 2.6 times the measured."}, "notes": ["BoltzTraP2 interpolated the bands from 1210 irreducible k-points. The sums over the Fermi surface are at 300 K, without spin–orbit coupling. The plasma frequency is Drude's, unscreened. All electrons are taken to have one mean free path λ, which isn't calculated. Correlations that make electrons heavier are left out.", "These are the figures of the magnetic order that is given, and can change much with that order.", "The remaining notes are on the crystal's structure and ground state.", "r²SCAN puts the magnetic metals Cr, Fe and Co too low in energy beside many of their compounds, so one that has been made can seem unstable, most of all where that element is among its competing phases.", "r²SCAN can give a metal moments that are too large, or that the real one lacks, and can choose the wrong order."], "caution": "The crystal's structure or ground state is in some doubt; see the notes after the results.", "values": {"plasma_frequency_eV": 5.71, "rms_fermi_velocity_1e5_m_per_s": 4.35, "resistivity_times_mean_free_path_1e-16_ohm_m2": 8.34, "lowest_plasma_frequency_eV": 5.41, "highest_plasma_frequency_eV": 6.16, "resistivity_times_mean_free_path_along_best_axis_1e-16_ohm_m2": 6.93, "resistivity_times_mean_free_path_along_worst_axis_1e-16_ohm_m2": 10.2, "spin_polarisation_of_current_percent": 48}, "structure": {"cell": {"a": 4.077, "b": 2.574, "c": 12.973}, "sites": [["Co", "2a", 0, 0, 0], ["Co", "2a", 0, 0, 0.3241], ["Co", "2a", 0, 0, 0.6613], ["Co", "2b", 0.5, 0, 0.116], ["Co", "2b", 0.5, 0, 0.7737], ["Rh", "2b", 0.5, 0, 0.4442]], "relaxed_in": "r²SCAN", "starting_structure": "a calculated one from the Alexandria database"}, "ground_state": {"method": "r²SCAN", "program": "dft", "energy_above_hull_meV_per_atom": 45, "magnetic_order": "ferromagnetic"}, "notes_on_the_results": {"notes": ["The plasma frequency is 6.16 eV along b, 5.53 along a and 5.41 along c, with a root mean square of 5.71.", "The resistivity times λ is 6.93 × 10⁻¹⁶ Ω m² along b, 8.51 along a and 10.2 along c, with a harmonic mean of 8.34.", "The mean plasma frequency is 4.91 eV for the majority spin and 2.92 eV for the minority spin, which add in squares. In these sums the two spins have 0.14 and 0.61 states per eV and atom, with root-mean-square velocities of 8.71 and 2.46 × 10⁵ m/s. With one relaxation time, the current's spin polarisation is 48%, in favour of the majority spin.", "The remaining notes are on the crystal's structure and ground state.", "Another structure of this formula, one from Alexandria in space group Cm, lies 35 meV per atom below the crystal.", "The ground state leaves out spin–orbit coupling, which is strong on Rh, and can change or remove the moments, and with them the order and any gap."]}, "run_times": {"this_property": ["r²SCAN single point with band energies, 7 runs (6 atoms, 1,260 k-points, spin-polarised): from 24 s (bands at 403 k-points) to 74 s (bands at 320 k-points) on 16 vCPUs (Intel Xeon), summing to 5.3 min.", "BoltzTraP2, band interpolation and Boltzmann transport, 3 runs (6 atoms, 16 bands): from 51 s (468 irreducible k-points) to 63 s (1,210 irreducible k-points) on 4 vCPUs (AMD EPYC), summing to 2.8 min.", "Together these used 96 vCPU-minutes."]}}